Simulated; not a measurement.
{"formula": "CaTa2O3(PO4)2", "space_group": "C2/c", "property": "Seebeck coefficient against doping and temperature", "of": {"carriers": "electrons"}, "method": {"name": "Boltzmann equation at a constant relaxation time, on HSE06's bands with spin–orbit coupling, as our own script fitted them to its levels and r²SCAN's", "program": "The DFT code and BoltzTraP2 26.3.1", "known_error": "In our only tests with gaps over 1 eV in r²SCAN, on three oxides and TiCoSb, whose gaps reach 2.2 eV, it fell short of all 14 measured coefficients, typically by a third. Our checks add no k-points between the lines that a note describes, so a value can occasionally be off by several times what they show, above all where many bands cross near an edge, as in a supercell."}, "notes": ["Each mass is that of one parabolic band with as many electrons and the same conductivity or Seebeck coefficient.", "While one sign of carrier conducts, the coefficient depends on how the relaxation time changes with energy, and not on its length. The second set of values has scattering in proportion to the density of states, which in doped crystals missed measurements by more, nearly always falling short, and sometimes had the wrong sign.", "The highest power factor is sought among the dopings of 10¹⁷ to 10²¹ per cm³ that give the coefficient the carriers' own sign, and leave the Fermi level within 0.5 eV of the gap.", "Doping only moves the Fermi level in the static crystal's bands, which is crude at 10²¹ per cm³. Phonon drag and polarons are left out, and whether the crystal can be so doped or so heated isn't calculated.", "The remaining notes are on the crystal's structure and ground state.", "In a wide-gap oxide of Ti, V, Nb, Ta, Mo or W, the gap in r²SCAN is typically 0 to 15% below the measured edge of absorption, by our tests."], "caution": "Some of these results are doubtful; see the notes after them.", "values": {"net_doping_per_cm3": [1e+18, 1e+19, 1e+20, 1e+21], "seebeck_coefficient_microvolt_per_K": {"300 K": [-671, -473, -277, -93], "600 K": [-736, -537, -339, -144], "900 K": [-770, -572, -374, -177]}, "seebeck_coefficient_with_scattering_by_density_of_states_microvolt_per_K": {"300 K": [-621, -424, -236, -79], "600 K": [-708, -510, -313, -124], "900 K": [-750, -552, -354, -161]}, "seebeck_coefficient_by_axis_microvolt_per_K": {"best conducting": {"300 K": [-678, -480, -282, -94], "600 K": [-736, -537, -339, -142], "900 K": [-767, -569, -370, -172]}, "second": {"300 K": [-606, -408, -211, -33], "600 K": [-701, -502, -307, -227], "900 K": [-841, -643, -446, -256]}, "third": {"300 K": [-607, -410, -221, -99], "600 K": [-771, -573, -381, -149], "900 K": [-775, -577, -381, -205]}}, "conductivity_over_relaxation_time_1e18_per_ohm_m_s": {"300 K": [0.012, 0.12, 1.2, 11], "600 K": [0.01, 0.1, 1.0, 9.1], "900 K": [0.0087, 0.087, 0.87, 7.9]}, "conductivity_over_relaxation_time_by_axis_1e18_per_ohm_m_s": {"best conducting": {"300 K": [0.033, 0.33, 3.3, 31], "600 K": [0.029, 0.29, 2.8, 26], "900 K": [0.024, 0.24, 2.4, 22]}, "second": {"300 K": [0.0022, 0.022, 0.2, 0.88], "600 K": [0.0012, 0.012, 0.11, 0.84], "900 K": [0.001, 0.01, 0.1, 1.1]}, "third": {"300 K": [0.0013, 0.012, 0.11, 0.63], "600 K": [0.00089, 0.0089, 0.088, 0.81], "900 K": [0.00095, 0.0095, 0.093, 0.83]}}, "fermi_level_above_the_conduction_band_bottom_eV": {"300 K": [-0.13, -0.08, -0.01, 0.08], "600 K": [-0.33, -0.21, -0.09, 0.06], "900 K": [-0.54, -0.36, -0.18, 0.02]}, "conductivity_mass_in_electron_masses": {"300 K": [2.3, 2.3, 2.3, 2.6], "600 K": [2.7, 2.8, 2.8, 3.1], "900 K": [3.2, 3.2, 3.3, 3.5]}, "seebeck_mass_in_electron_masses": {"300 K": [4.0, 4.0, 3.9, 3.3], "600 K": [3.3, 3.3, 3.2, 2.9], "900 K": [2.8, 2.8, 2.8, 2.6]}, "highest_power_factor_over_relaxation_time_1e10_W_per_m_K2_s": {"300 K": 12, "600 K": 20, "900 K": 25}, "doping_at_that_power_factor_per_cm3": {"300 K": 4e+20, "600 K": 6e+20, "900 K": 9e+20}, "seebeck_coefficient_at_that_power_factor_microvolt_per_K": {"300 K": -167, "600 K": -182, "900 K": -184}, "gap_of_these_bands_eV": 4.96}, "structure": {"cell": {"a": 14.969, "b": 10.793, "c": 5.225, "beta": 93.75}, "sites": [["Ca", "4e", 0, 0.1057, 0.25], ["Ta", "8f", 0.1245, 0.3795, 0.2329], ["P", "8f", 0.1482, 0.1671, 0.7431], ["O", "4e", 0, 0.3319, 0.25], ["O", "8f", 0.0841, 0.0689, 0.6352], ["O", "8f", 0.1117, 0.4756, 0.9268], ["O", "8f", 0.1199, 0.2154, 0.0045], ["O", "8f", 0.1502, 0.2743, 0.5491], ["O", "8f", 0.244, 0.1149, 0.7868]], "relaxed_in": "r²SCAN", "starting_structure": "a guess, made by putting other elements into another crystal's structure, and relaxing or resizing it with learned potentials"}, "ground_state": {"method": "r²SCAN", "program": "dft", "energy_above_hull_meV_per_atom": 0, "magnetic_order": "none"}, "notes_on_the_results": {"notes": ["The bands are r²SCAN's, corrected by a fit to HSE06's own levels at 36 k-points. Near the edges the fit misses a point that is left out of it by about 4 meV, on average.", "The bands have a gap of 4.96 eV, against a gap of 3.84 eV in r²SCAN with spin–orbit coupling.", "Within 0.3 eV of their bottom, the conduction bands have minima at Γ (one valley), at the zone-boundary point k = (0.5, 0.5, 0) (one valley, 0.06 eV higher) and at Γ (one valley, 0.20 eV higher). Here k is in the reciprocal axes of the conventional cell. Valleys with a barrier of under 15 meV between them count as one. Where two bands cross, the interpolation can make the crossing look like a valley.", "The sums count the calculated bands' states within 1.2 eV of the band edges, with BoltzTraP2's limit on the Fermi function's argument (fd._FD_XMAX) set to 60. For the second set, our script finds the mean squared velocity at each energy in bins of 0.005 meV, on up to eight randomly shifted k-meshes.", "BoltzTraP2 interpolated the bands from 1,050 k-points that symmetry leaves distinct, and misses further points near the edges by about 1 meV. The crystal's lattice planes lie up to 8.7 Å apart, so each k-point near a band edge was put on a line of 16 across the zone, at right angles to those planes. As a check, the sums were repeated with lines of half as many, with other random shifts. That changes the given tables of Seebeck coefficients and conductivities by 1% or less, with a coefficient's size taken as at least 86 μV/K and at most 500.", "The values without an axis are for grains of all orientations side by side. In so low a symmetry the axes are the conductivity's principal ones, which are found anew at each doping and temperature. It can conduct under 5% as well along the second and along the third as it does at best, so the coefficient there is of little use."]}, "run_times": {"this_property": ["r²SCAN+SOC single point with band energies, 7 runs (32 atoms, 30 k-points): from 37 s (bands at 6 k-points) to 95 s (bands at 67 k-points) on 16 vCPUs (Intel Xeon), summing to 8.9 min.", "Gaussian-process model of a hybrid's correction to the bands, 3 runs: 2 to 4 s each on 4 vCPUs (AMD EPYC), summing to 8 s.", "HSE06+SOC single point with band energies, 5 runs (32 atoms, 12 k-points, bands at 6 k-points, light settings): 2.9 to 10 min each on 32 vCPUs (Intel Xeon), summing to 33 min.", "r²SCAN+SOC single point with band energies, 12 runs (32 atoms, 30 k-points): from 2.0 min to 4.7 min (both of those: bands at 66 k-points) on 16 vCPUs (Intel Xeon), summing to 41 min.", "BoltzTraP2, band interpolation and Boltzmann transport, 2 runs (32 atoms, 21 bands): 29 s (492 irreducible k-points) and 35 s (1,050 irreducible k-points) on 4 vCPUs (AMD EPYC).", "BoltzTraP2, band interpolation and search for valleys (32 atoms, 21 bands, 270 irreducible k-points): 4 s on 4 vCPUs (AMD EPYC).", "Together these used 31 vCPU-hours."]}}